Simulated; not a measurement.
{"material": "amorphous Hf₀.₈Si₀.₂O₂ on GaAs", "family": "amorphous insulators on silicon, germanium and other cubic channels", "design": {"channel": "GaAs", "host": "Hf", "guest": "Si", "share": 0.2, "nitrogen": 0}, "what": "one cell of amorphous Hf₀.₈Si₀.₂O₂", "formula": "Hf28O70Si7", "method": "Quenched from the melt with the learned potential PET-MAD, which also gave the vibrations, and relaxed with its cell in r²SCAN (our DFT code). The gap with vibrations is from one snapshot, so its difference from the gap at rest is noisy. A gap is at Γ. It passes over one filled level for every 20 anions, and up to as many empty ones that are spread over fewer than ten atoms. The optical permittivity is from r²SCAN in VASP.", "check_against_measurements": {"summary": "This method failed its check, against internal photoemission from one group on 12 channels and photoemission from seven groups on silicon. Between channels, a change in the insulator's conduction edge over the channel's valence edge was 0.68 eV off (root mean square), where 0.5 was allowed and predicting no change gives 0.70. A change of insulator was 0.69 eV off for electrons, against 0.64, and 0.87 for holes, against 0.92. Without silica, both were about twice as far off as predicting no change. Against internal photoemission, the conduction edges of insulators other than silica lay 0.5 eV too low on silicon, on average, and 0.5 eV too high on germanium. Barriers for holes were 0.7 eV too high on average, and Al₂O₃'s and HfO₂'s on silicon 0.9 to 2.3 eV too high. Nine of the alloy channels weren't compared, SiGe among them. The channel's gap, which the barrier for electrons subtracts, is unchecked, as are the density, the permittivity and the bonds.", "properties": {}}, "caveats": ["By our own rule, a cell is partly crystallised if its cations' strongest Bragg peak is over half a perfect crystal's. Glassy ones have 0.15 to 0.4 of it, and some lie between.", "The hybrid's gaps of these glasses can miss those of real films by about 2 eV either way. Silica's is 9.9 eV against a measured 8.9 (Afanas'ev and Stesmans, 2000)."], "quench_ps": 13.8, "partly_crystallised": false, "density_g_cm3": 6.925, "optical_permittivity_zz": 3.405, "gap_ev": {"r2scan": 4.617, "hse06": 5.696, "dielectric_dependent_pbe0": 6.869, "dielectric_dependent_pbe0_with_vibrations": 6.538}, "cations": {"Hf": {"anions_around": 6.071, "median_bond_angstrom": 2.092}, "Si": {"anions_around": 4.0, "median_bond_angstrom": 1.62}}, "largest_force_left_ev_angstrom": 0.028, "structure_from_learned_potential": {"lattice_angstrom": [[11.621, 0.0, 0.0], [0.0, 11.621, 0.0], [0.0, 0.0, 11.621]], "sites_fractional": [["O", 0.262, 0.9444, 0.3551], ["Hf", 0.1135, 0.112, 0.7047], ["Hf", 0.0744, 0.5751, 0.9773], ["O", 0.2157, 0.6056, 0.6997], ["Hf", 0.1132, 0.7736, 0.7508], ["O", 0.161, 0.2405, 0.1081], ["O", 0.2749, 0.7775, 0.8319], ["Hf", 0.5585, 0.4096, 0.1923], ["O", 0.7617, 0.1875, 0.0363], ["O", 0.4271, 0.4814, 0.5529], ["Hf", 0.7757, 0.5773, 0.084], ["O", 0.2427, 0.8839, 0.5795], ["O", 0.939, 0.6401, 0.0729], ["Hf", 0.8434, 0.5221, 0.4051], ["O", 0.6511, 0.0492, 0.8852], ["O", 0.1477, 0.2553, 0.3383], ["O", 0.3751, 0.2702, 0.4205], ["O", 0.9451, 0.2712, 0.9303], ["O", 0.5039, 0.6845, 0.6774], ["Hf", 0.1106, 0.303, 0.9509], ["O", 0.3176, 0.1071, 0.2301], ["O", 0.5694, 0.3642, 0.0228], ["Hf", 0.3739, 0.6403, 0.7711], ["O", 0.4514, 0.7175, 0.3253], ["O", 0.9512, 0.0708, 0.677], ["O", 0.6681, 0.5785, 0.9338], ["O", 0.2931, 0.3283, 0.7261], ["Si", 0.2054, 0.8534, 0.4452], ["O", 0.7321, 0.9474, 0.7008], ["O", 0.8876, 0.9095, 0.1578], ["O", 0.8614, 0.8927, 0.4857], ["Hf", 0.917, 0.8152, 0.0279], ["Si", 0.3775, 0.3407, 0.8344], ["Si", 0.7233, 0.9402, 0.8434], ["O", 0.0628, 0.2961, 0.663], ["O", 0.1826, 0.4187, 0.5084], ["O", 0.6111, 0.8636, 0.5022], ["O", 0.9069, 0.1841, 0.4739], ["Si", 0.342, 0.9826, 0.6242], ["O", 0.2778, 0.0634, 0.7131], ["Hf", 0.3027, 0.7706, 0.0104], ["O", 0.0935, 0.8297, 0.0067], ["O", 0.3044, 0.314, 0.9506], ["O", 0.4373, 0.6758, 0.9295], ["O", 0.2257, 0.6196, 0.019], ["O", 0.1417, 0.1537, 0.8714], ["Hf", 0.2843, 0.1315, 0.4041], ["Hf", 0.0538, 0.2779, 0.4876], ["O", 0.2821, 0.7703, 0.1962], ["O", 0.5278, 0.4844, 0.3532], ["Hf", 0.3431, 0.4337, 0.4153], ["Hf", 0.83, 0.0335, 0.5725], ["O", 0.9125, 0.2182, 0.2275], ["O", 0.3984, 0.3556, 0.2033], ["Hf", 0.135, 0.9929, 0.9604], ["Si", 0.9621, 0.7929, 0.4902], ["O", 0.0081, 0.7726, 0.6193], ["Hf", 0.1736, 0.4348, 0.6806], ["O", 0.25, 0.725, 0.4202], ["O", 0.6344, 0.8276, 0.8509], ["Hf", 0.5835, 0.7368, 0.9987], ["Si", 0.317, 0.6844, 0.3039], ["O", 0.1126, 0.4492, 0.8542], ["O", 0.4988, 0.272, 0.8267], ["O", 0.2919, 0.5497, 0.2943], ["Hf", 0.5932, 0.1918, 0.9549], ["Hf", 0.8664, 0.0764, 0.1311], ["O", 0.017, 0.6808, 0.8515], ["O", 0.642, 0.4641, 0.6909], ["Hf", 0.5831, 0.8342, 0.6612], ["O", 0.8423, 0.9206, 0.9102], ["O", 0.7425, 0.3821, 0.4622], ["Hf", 0.6086, 0.6585, 0.3148], ["Hf", 0.6534, 0.9473, 0.3572], ["O", 0.466, 0.8314, 0.0821], ["Hf", 0.045, 0.3238, 0.2197], ["Hf", 0.3387, 0.2306, 0.112], ["Hf", 0.7684, 0.2168, 0.363], ["O", 0.7494, 0.7488, 0.0487], ["O", 0.0991, 0.9421, 0.7952], ["O", 0.5101, 0.9784, 0.2829], ["O", 0.9714, 0.4041, 0.367], ["Hf", 0.5996, 0.4712, 0.5291], ["O", 0.772, 0.5499, 0.258], ["O", 0.0151, 0.0628, 0.0511], ["Hf", 0.3685, 0.9376, 0.2054], ["O", 0.6875, 0.6059, 0.4695], ["O", 0.0685, 0.855, 0.423], ["O", 0.7548, 0.0663, 0.2672], ["O", 0.4471, 0.9205, 0.6896], ["Hf", 0.6071, 0.4425, 0.853], ["O", 0.5943, 0.5943, 0.1451], ["O", 0.3867, 0.0509, 0.5139], ["O", 0.4258, 0.4753, 0.8284], ["O", 0.6885, 0.7999, 0.2829], ["O", 0.151, 0.1363, 0.5253], ["O", 0.2825, 0.9537, 0.0429], ["O", 0.0579, 0.429, 0.0803], ["Si", 0.8184, 0.301, 0.9691], ["O", 0.7249, 0.3115, 0.8649], ["O", 0.6983, 0.0989, 0.4737], ["O", 0.6593, 0.2952, 0.256], ["O", 0.9238, 0.6684, 0.4393], ["O", 0.8159, 0.4163, 0.0459], ["O", 0.4664, 0.1388, 0.0479]]}, "structure_after_r2scan": {"lattice_angstrom": [[11.523, 0.027, 0.523], [0.027, 11.309, 0.052], [0.523, 0.052, 11.643]], "sites_fractional": [["O", 0.2751, 0.9482, 0.3465], ["Hf", 0.1006, 0.1016, 0.715], ["Hf", 0.0788, 0.5678, 0.9729], ["O", 0.2186, 0.5939, 0.7105], ["Hf", 0.129, 0.7727, 0.7354], ["O", 0.1999, 0.316, 0.1335], ["O", 0.2842, 0.7726, 0.8207], ["Hf", 0.5756, 0.4191, 0.2035], ["O", 0.7353, 0.1825, 0.0614], ["O", 0.4078, 0.4755, 0.5715], ["Hf", 0.7711, 0.5974, 0.0925], ["O", 0.2383, 0.8743, 0.5745], ["O", 0.9347, 0.6487, 0.0564], ["Hf", 0.8369, 0.538, 0.4138], ["O", 0.6694, 0.0218, 0.8915], ["O", 0.14, 0.2511, 0.3506], ["O", 0.3726, 0.269, 0.4334], ["O", 0.9269, 0.2622, 0.9894], ["O", 0.5136, 0.656, 0.6583], ["Hf", 0.1153, 0.2885, 0.986], ["O", 0.3206, 0.1293, 0.2288], ["O", 0.5333, 0.3403, 0.0397], ["Hf", 0.3768, 0.6246, 0.7719], ["O", 0.4451, 0.7234, 0.3219], ["O", 0.938, 0.0659, 0.6818], ["O", 0.6679, 0.5676, 0.9417], ["O", 0.3069, 0.2931, 0.7219], ["Si", 0.2059, 0.859, 0.4375], ["O", 0.7001, 0.9533, 0.675], ["O", 0.9339, 0.9669, 0.0329], ["O", 0.8581, 0.8917, 0.4964], ["Hf", 0.9241, 0.8056, 0.9563], ["Si", 0.382, 0.307, 0.8293], ["Si", 0.7165, 0.9154, 0.8101], ["O", 0.0649, 0.2925, 0.679], ["O", 0.1842, 0.4163, 0.516], ["O", 0.5958, 0.8397, 0.4599], ["O", 0.8982, 0.1969, 0.4873], ["Si", 0.3392, 0.9724, 0.6177], ["O", 0.2666, 0.0421, 0.7175], ["Hf", 0.2906, 0.7725, 0.0058], ["O", 0.1074, 0.8128, 0.0059], ["O", 0.3045, 0.2703, 0.947], ["O", 0.4406, 0.6619, 0.9228], ["O", 0.2298, 0.6062, 0.0105], ["O", 0.1153, 0.1486, 0.8784], ["Hf", 0.2808, 0.1334, 0.4046], ["Hf", 0.0515, 0.2832, 0.5051], ["O", 0.2877, 0.77, 0.1857], ["O", 0.5342, 0.4986, 0.37], ["Hf", 0.353, 0.436, 0.4135], ["Hf", 0.8277, 0.0437, 0.5694], ["O", 0.9082, 0.2569, 0.2411], ["O", 0.4145, 0.3674, 0.2357], ["Hf", 0.1159, 0.9945, 0.9819], ["Si", 0.9677, 0.7998, 0.4948], ["O", 0.0168, 0.7707, 0.6171], ["Hf", 0.1944, 0.4155, 0.6861], ["O", 0.2332, 0.7232, 0.411], ["O", 0.6225, 0.8055, 0.82], ["Hf", 0.5804, 0.734, 0.9832], ["Si", 0.3146, 0.6858, 0.2949], ["O", 0.1203, 0.4254, 0.8668], ["O", 0.5111, 0.2477, 0.8306], ["O", 0.2902, 0.5468, 0.2923], ["Hf", 0.5942, 0.1627, 0.9592], ["Hf", 0.8915, 0.1162, 0.1226], ["O", 0.0205, 0.6825, 0.8466], ["O", 0.6368, 0.4506, 0.7038], ["Hf", 0.5861, 0.8158, 0.6261], ["O", 0.8438, 0.8681, 0.8245], ["O", 0.7319, 0.3935, 0.4697], ["Hf", 0.609, 0.6852, 0.3324], ["Hf", 0.6595, 0.9608, 0.335], ["O", 0.4645, 0.8452, 0.0548], ["Hf", 0.0525, 0.3511, 0.2432], ["Hf", 0.3656, 0.2587, 0.1167], ["Hf", 0.7691, 0.2329, 0.3729], ["O", 0.7515, 0.7631, 0.0183], ["O", 0.0821, 0.9284, 0.8137], ["O", 0.5244, 0.9898, 0.256], ["O", 0.9771, 0.4234, 0.3921], ["Hf", 0.5833, 0.4921, 0.5538], ["O", 0.7737, 0.5678, 0.2677], ["O", 0.0693, 0.1315, 0.0976], ["Hf", 0.3815, 0.9617, 0.1783], ["O", 0.686, 0.6269, 0.4874], ["O", 0.0693, 0.879, 0.4242], ["O", 0.7951, 0.063, 0.2625], ["O", 0.4441, 0.8958, 0.6653], ["Hf", 0.5973, 0.4334, 0.8676], ["O", 0.5958, 0.611, 0.1568], ["O", 0.385, 0.0471, 0.5078], ["O", 0.4158, 0.4505, 0.834], ["O", 0.7053, 0.8106, 0.2576], ["O", 0.1443, 0.1313, 0.5355], ["O", 0.2693, 0.9604, 0.0397], ["O", 0.0322, 0.4352, 0.0887], ["Si", 0.7938, 0.3048, 0.002], ["O", 0.7256, 0.3115, 0.8862], ["O", 0.6949, 0.0946, 0.4645], ["O", 0.6512, 0.2904, 0.2747], ["O", 0.9314, 0.6777, 0.4383], ["O", 0.7616, 0.4173, 0.0836], ["O", 0.463, 0.1065, 0.0568]]}, "run_times": ["r²SCAN and HSE06 on the channel's crystal in our DFT code (8 atoms): 46 s on 16 vCPUs (Intel Xeon).", "melt, quench and vibrations of the glass with PET-MAD, 6 runs (105 atoms): 2,193 to 2,435 s each on 4 vCPUs (AMD EPYC).", "r²SCAN relaxation of the glass in our DFT code, 6 runs (105 atoms): 224 to 977 s each on 16 vCPUs (AMD EPYC, Intel Xeon).", "levels of the glass in our DFT code, once with HSE06 and twice with dielectric-dependent PBE0, 6 runs (105 atoms): 405 to 776 s each on 16 vCPUs (AMD EPYC, Intel Xeon).", "melt and quench of the insulator on the channel with PET-MAD, 10 runs (235 atoms): 507 to 1,144 s each on 16 vCPUs (AMD EPYC, Intel Xeon).", "r²SCAN relaxation of the stack in our DFT code, 10 runs (235 atoms): 318 to 927 s each on 16 vCPUs (AMD EPYC, Intel Xeon)."]}